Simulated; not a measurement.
{"formula": "Sb2Te", "space_group": "P-3m1", "property": "electric field gradients and quadrupole couplings", "method": {"name": "r²SCAN+rVV10", "program": "dft", "known_error": "These runs use's own PAW data, which differ from the ground state's."}, "notes": ["The gradients are for atoms at rest. Vzz is the tensor's principal value of largest size. A coupling is the size of eQVzz/h, for the isotope's tabulated quadrupole moment Q (Stone, IAEA, INDC(NDS)-0833, 2021). A site's number counts its element's sites in the structure's order.", "Spin–orbit coupling is left out, which can move the gradients at and beside Sb and Te. In our tests it moved some heavy elements' by next to nothing, and Bi's in Bi₂Se₃ by over half."], "caution": "Some of these results are doubtful; see the notes after them.", "structure": {"cell": {"a": 4.31, "c": 17.788}, "sites": [["Sb", "2c", 0, 0, 0.3489], ["Sb", "2d", "1/3", "2/3", 0.11], ["Sb", "2d", "1/3", "2/3", 0.4344], ["Te", "1a", 0, 0, 0], ["Te", "2d", "1/3", "2/3", 0.7948]], "relaxed_in": "r²SCAN+rVV10", "starting_structure": "a calculated one from the Materials Project"}, "values": {"sites": {"Sb1": {"Vzz_1e21_V_per_m2": -6.1, "asymmetry": 0.0, "Vzz_axis": "along c", "isotope": "121Sb", "quadrupole_coupling_size_MHz": 80.1, "highest_NQR_line_MHz": 24.0}, "Sb2": {"Vzz_1e21_V_per_m2": 1.29, "asymmetry": 0.0, "Vzz_axis": "along c", "isotope": "121Sb", "quadrupole_coupling_size_MHz": 17.0, "highest_NQR_line_MHz": 5.1}, "Sb3": {"Vzz_1e21_V_per_m2": -6.13, "asymmetry": 0.0, "Vzz_axis": "along c", "isotope": "121Sb", "quadrupole_coupling_size_MHz": 80.5, "highest_NQR_line_MHz": 24.1}, "Te1": {"Vzz_1e21_V_per_m2": 10.2, "asymmetry": 0.0}, "Te2": {"Vzz_1e21_V_per_m2": null}}}, "ground_state": {"method": "r²SCAN+rVV10", "program": "dft", "energy_above_hull_meV_per_atom": 5, "magnetic_order": "none"}, "notes_on_the_results": {"notes": ["In 10²¹ V/m², Vzz comes out as −0.66 (asymmetry 0.00) at Te2. That isn't given as a value, since it changes much with the k-points.", "At Sb2, a coarser mesh of k-points changes the gradient by 22%.", "By Löwdin's projections in the DFT code, Sb1's p orbital along the axis of Vzz holds 1.12 electrons, and the two across it 1.02 each on average; Sb2's p orbital along the axis of Vzz holds 0.93 electrons, and the two across it 0.94 each on average; Sb3's p orbital along the axis of Vzz holds 1.12 electrons, and the two across it 1.03 each on average. These counts move charge from anions to cations, so they compare only between sites with like neighbours, and to about 0.03 electron. In our tests an imbalance of under 0.2 electron followed the gradient poorly.", "At Te1, a coarser mesh of k-points may change the gradient by up to a quarter, or by 0.04 × 10²¹ V/m² where it is small.", "The remaining notes are on the crystal's structure and ground state.", "The ground state's bands, in r²SCAN+rVV10, touch or overlap only slightly, and that functional can close a real gap."]}, "run_times": {"this_property": ["r²SCAN+rVV10 single point with electric field gradients (9 atoms, 1,815 k-points): 1.9 min on 4 vCPUs (Intel Xeon).", "r²SCAN+rVV10 single point with electric field gradients on a coarser k-mesh as a check (9 atoms, 900 k-points): 62 s on 4 vCPUs (Intel Xeon).", "r²SCAN+rVV10 single point (9 atoms, 225 k-points): 35 s on 4 vCPUs (Intel Xeon).", "Together these used 14 vCPU-minutes."]}}